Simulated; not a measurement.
{"formula": "Rh3PtB", "space_group": "C2/m", "property": "magnetic ground state among collinear orders", "method": {"name": "r²SCAN", "program": "dft", "known_error": "On metals with no moment on V to Ni or in an f shell in our tests, it told rightly whether a magnet has a net moment or is an antiferromagnet in 4 of 7, gave moments to 7 of 18 that have no magnetic order, and made weak magnets' moments several times too large. Its competing phases and elements may have used any of our builds. Put on one zero, their energies agreed within 0.13 meV per atom in nine of ten, but about one magnetic run in fifty ended in another state."}, "notes": ["The moments are spins alone, and a site's is that within a sphere whose radius is about 0.4 of its atom's shortest bond.", "A label such as Rh1 counts that element's sites, in the structure's order.", "The values with spin–orbit coupling rest on a further run, with no atom moved and the spins started along c. All the others leave it out.", "The magnetic orders were compared without spin–orbit coupling, which is strong on Rh, and can change which is lowest.", "r²SCAN can give a metal moments that are too large, or that the real one lacks, and can choose the wrong order."], "caution": "Some of these results are doubtful; see the notes after them.", "values": {"magnetic_order": "ferromagnetic", "kind_of_order_is_decided_in_this_method": true, "net_moment_μB_per_formula_unit": 2.23, "magnetisation_T": 0.4, "site_moments_μB": {"Rh1": 0.74, "Rh2": 0.5, "Rh3": 0.39, "Pt": 0.47, "B": -0.04}, "spin_polarisation_at_fermi_level_percent": -24, "with_spin_orbit": {"sizes_of_spin_moments_μB": {"Rh": {"from": 0.34, "to": 0.63}, "Pt": 0.36}, "net_spin_moment_μB_per_formula_unit": 1.88}, "without_it_on_the_same_k_points": {"sizes_of_spin_moments_μB": {"Rh": {"from": 0.38, "to": 0.72}, "Pt": 0.46}, "net_spin_moment_μB_per_formula_unit": 2.19}, "list_of_orders": [{"order": "parallel spins", "energy_meV_per_magnetic_atom": 0}, {"order": "spins opposed in none of the Rh1–Rh1 pairs at 3.70 Å and all of the Rh2–Rh2 pairs at 4.16 Å (0.4 to 0.7 μB on only 2/3 of the Rh)", "energy_meV_per_magnetic_atom": 5.2}, {"order": "spins opposed in all of the Rh1–Rh1 pairs at 3.70 Å and none of the Rh2–Rh2 pairs at 4.16 Å (0.4 μB on Rh and 0.1 μB on Pt)", "energy_meV_per_magnetic_atom": 5.6}]}, "structure": {"cell": {"a": 9.31, "b": 2.873, "c": 9.892, "beta": 101.01}, "sites": [["Rh", "4i", 0.1182, 0, 0.1729], ["Rh", "4i", 0.1187, 0, 0.7007], ["Rh", "4i", 0.3799, 0, 0.5658], ["Pt", "4i", 0.3735, 0, 0.0601], ["B", "4i", 0.2507, 0, 0.3638]], "relaxed_in": "r²SCAN", "starting_structure": "a calculated one from the Alexandria database"}, "ground_state": {"method": "r²SCAN", "program": "dft", "energy_above_hull_meV_per_atom": 79}, "notes_on_the_results": {"notes": ["By their coarse meshes of k-points, the list's energies can be several meV off.", "The polarisation is averaged over about 0.1 eV, and is negative since it favours the minority spin.", "This is the lowest state found from 41 collinear starts. The list's distances and energies, per Rh or Pt atom, are from rougher runs with fewer k-points, on the structure relaxed from parallel spins. With the two compared states relaxed and with the full k-points, the best other state (spins opposed in all of the Rh1–Rh1 pairs at 3.70 Å and none of Rh2–Rh2 at 4.16 Å) lies 5.4 meV per Rh or Pt atom higher. The list leaves out further states, from +10.8 up."]}}